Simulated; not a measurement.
{"formula": "BaMg3(CO3)4", "space_group": "R32", "property": "point defect", "of": {"defect": "O vacancy", "site": ["O", "18f", 0.0121, 0.2164, 0.2007]}, "method": {"name": "HSE06 supercell at one k-point, with the atoms held where r²SCAN left them after a search in PBEsol, and corrected for its size", "program": "VASP 6.6.1, with our DFT code for the band gap and the permittivities, and pydefect 0.10.1 for the correction", "known_error": "Seven anion vacancies' levels were 0.5 eV from measured ones on average."}, "notes": ["A charge more negative than −2 would be unusual for this defect, and isn't counted.", "Only the nearest neighbours are listed, so longer bonds may be left out.", "The remaining notes are on the crystal's structure and ground state.", "The gap in r²SCAN is typically 20 to 30% too narrow, by our tests."], "caution": "Some of these results are doubtful; see the notes after them.", "values": {"host_band_gap_eV": 6.81, "stable_charges": [2, 0, -1], "further_charges_may_be_stable": true, "transition_levels": [{"charges": "+2/0", "above_valence_band_eV": 2.71, "below_conduction_band_eV": 4.11}, {"charges": "0/-1", "above_valence_band_eV": 5.6, "below_conduction_band_eV": 1.22}]}, "structure": {"cell": {"a": 9.638, "c": 8.128}, "sites": [["Ba", "3a", 0, 0, 0], ["Mg", "9d", 0.5488, 0, 0], ["C", "3b", 0, 0, 0.5], ["C", "9e", 0.4496, 0, 0.5], ["O", "9e", 0.5854, 0, 0.5], ["O", "9e", 0.8659, 0, 0.5], ["O", "18f", 0.0121, 0.2164, 0.2007]], "relaxed_in": "r²SCAN", "starting_structure": "a calculated one from the Alexandria database"}, "ground_state": {"method": "r²SCAN", "program": "our DFT code", "energy_above_hull_meV_per_atom": 36, "magnetic_order": "none"}, "notes_on_the_results": {"notes": ["Charges from +2 to −4 were calculated, in a supercell of 80 atoms whose images lie 9.6 Å apart. There, at one mean-value k-point, away from Γ, VASP relaxed 16 defect structures with PBEsol, and then, with r²SCAN, the best at each charge that the defect held. A relaxation stops, often at its first step in the second functional, once it is predicted to gain under 4 meV more in the first or 8 meV in the second, and that gain is counted. One that runs out of steps may have up to 50 meV left. The size correction (after Kumagai and Oba) uses a static permittivity of 8 to 20 by axis. Of three sites it is on the one that is lowest at a charge of +2, by 0.27 and 1.56 eV in PBEsol. Its other charges were started only there, and on another site its levels may differ.", "VASP then ran HSE06 on seven of the defect's structures and on the perfect cell, with the atoms held. Those are the states that were stable in r²SCAN or might become so, and the hybrid hasn't tested any other charge. The valence-band top is the perfect cell's highest level, moved by r²SCAN's step from its k-point to the true top, and the gap of 6.8 eV is HSE06's by our DFT code.", "The study in r²SCAN has these doubts. At a charge of −3, but for the move of the conduction-band bottom to HSE06's, electrons are bound hardly more deeply than in the perfect crystal, if at all, and may lie on the host. So that charge isn't counted. Whether a charge more negative than −1 is stable isn't known, since that turns on an energy that this method can't give. The hybrid ran only on its structures, so a level beside a charge of −3 isn't settled here either.", "As the Fermi level rises through the gap, the defect's charge seems to go from +2 to 0, then −1, then −4. (+2/0) lies 2.71 eV above the valence-band top and 4.11 eV below the conduction-band bottom. It takes more than one electron at once (negative U), and there the charge +1 lies 0.43 eV higher. (0/−1) lies 5.60 eV above the valence-band top and 1.22 eV below the conduction-band bottom. (−1/−4) isn't settled, and came out 6.18 eV above the valence-band top and 0.64 eV below the conduction-band bottom. It takes more than one electron at once (negative U), and there the charge −2 lies 0.11 eV higher and −3 lies 0.03 eV higher.", "Counting from the valence-band top, the study from r²SCAN's energies, in the same gap, has (+2/0) at 2.56 eV; (0/−1) at 5.43 eV; (−1/−3) at 6.00 eV; (−3/−4) at 6.09 eV. Not all of that study's levels are settled.", "At a charge of +2, one C atom nearby moves 1.4 Å away from the site, and then has 3 O at 1.24 to 1.39 Å. At a charge of 0, its nearest C (at first 1.27 Å away) moves about 0.25 Å inwards. At a charge of −1, with one unpaired electron and 59% of the atoms' spin on one C, its nearest C (at first 1.27 Å away) moves about 0.4 Å inwards. At a charge of −4, its nearest C (at first 1.27 Å away) moves about 0.35 Å inwards.", "At a charge of −2, HSE06 leaves a force of 0.7 eV/Å, net of any in the perfect cell, on an atom of a localised state that misses being stable by 0.11 eV, so that state might gain up to some tenths of an eV by relaxing.", "At a charge of −4 the defect has more electrons than its kind usually holds. The extra electrons may be trapped on the host's atoms beside it, and no run shows whether they would be lower if trapped far away.", "In the study in r²SCAN, the last electron at a charge of −1 is bound hardly more deeply, if at all, than one that traps itself in the perfect crystal, which gains 1.82 eV with its self-interaction avoided. So it may belong or pass to the host, and that charge may not be stable. HSE06 often makes so wide a gap too narrow, by a few tenths of an eV or, in the widest, by over 2 eV, so levels may lie further from one edge or both than is given, and one just inside the true gap may be missed."]}, "run_times": {"this_property": ["Our DFT code, r²SCAN single point (20 atoms, 54 k-points): 11 s on 4 vCPUs (AMD EPYC).", "Our DFT code, HSE06 single point with band energies (20 atoms, 3×3×3 k-mesh, bands at 4 k-points): 45 s on 16 vCPUs (AMD EPYC).", "Our DFT code, r²SCAN single point with band energies (20 atoms, 100 k-points, bands at 4 k-points): 13 s on 4 vCPUs (AMD EPYC).", "Our DFT code, r²SCAN DFPT Γ-point phonons, permittivity and Born charges with their ground state (20 atoms, 54 k-points, further k-points of its own for the field's response): 33 s on 16 vCPUs (AMD EPYC).", "pydefect, finite-size charge corrections, 26 runs: 2 to 3 s each on 4 vCPUs, summing to 57 s.", "Its runs, timed or not, include those on the perfect crystal, and the semilocal search for the defect's structures."]}}